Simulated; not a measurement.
{"formula": "Rb2CaI2Br2", "space_group": "I4/mmm", "property": "refractive index and optical absorption", "method": {"name": "r²SCAN with spin–orbit coupling, by independent particles, with the shift that would give HSE06's gap without the coupling, and without excitons, local fields or phonons", "program": "dft", "known_error": "In our tests it missed 15 measured gaps of compounds of Tl, Pb or Bi by 0.4 eV on average, mostly too low, and eight refractive indices were 4% too high."}, "notes": ["Each transition is smeared by 0.1 eV, which limits how well an onset is placed.", "The onsets rest on HSE06's gap, which is too narrow in such halides, and leave out excitons, which lower a real edge and so take back part of that error. In our tests on five, that gap lay from 1.5 eV under the measured edge of absorption to 0.3 above it.", "The remaining notes are on the crystal's structure and ground state.", "The gap of a halide in r²SCAN+rVV10 is typically 25 to 35% too narrow, by our tests.", "With spin–orbit coupling a gap in r²SCAN+rVV10 is usually too narrow, so it needn't be nearer the real one than the gap without."], "structure": {"cell": {"a": 5.582, "c": 18.363}, "sites": [["Rb", "4e", 0, 0, 0.3655], ["Ca", "2a", 0, 0, 0], ["I", "4e", 0, 0, 0.1689], ["Br", "4c", 0, 0.5, 0]], "relaxed_in": "r²SCAN+rVV10", "starting_structure": "a calculated one from the Alexandria database"}, "values": {"refractive_index_at_long_wavelengths": 1.75, "electronic_permittivity": 3.06, "refractive_index_at_589_nm": 1.79, "refractive_index_at_589_nm_by_polarisation": {"across c": 1.78, "along c": 1.81}, "birefringence_at_long_wavelengths": 0.025, "birefringence_at_589_nm": 0.03, "abbe_number": 27, "onset_of_direct_absorption_at_1_per_μm_eV": 4.79, "onset_above_band_gap_eV": 0.07, "onset_of_direct_absorption_at_10_per_μm_eV": 5.29, "direct_absorption_at_589_nm_per_μm": 0, "efficiency_of_an_ideal_solar_cell_0.5_μm_thick_by_direct_absorption_percent": 0.0}, "ground_state": {"method": "r²SCAN+rVV10", "program": "dft", "energy_above_hull_meV_per_atom": 7, "magnetic_order": "none"}, "notes_on_the_results": {"notes": ["Every transition is moved up by 0.35 eV, which without the coupling would make the least direct gap 5.01 eV, as in HSE06. The coupling narrows r²SCAN's least direct gap by 0.30 eV, to 4.37 eV, which the shift makes 4.72 eV. It narrows r²SCAN's band gap by 0.27 eV, and the same change turns the 4.98 eV in HSE06 into 4.72 eV.", "The polarisations' onsets lie close together: their spread, from where one reaches 1 per μm to where all do, is 0.06 eV.", "Up to 12 eV, the mean ε₂, smoothed by 0.1 eV, has a peak of 4.8 at 7.2 eV.", "Without the coupling, by the same functional and shift, absorption would reach 1 per μm at 5.05 eV, which is 0.07 eV above its band gap of 4.98 eV; the spread between polarisations would be 0.09 eV; the index at 589 nm would be 1.79; the Abbe number would be 27.4; a film's efficiency would be 0.0%."]}, "run_times": {"this_property": ["r²SCAN single point, 2 runs (7 atoms): 5 s (32 k-points) and 6 s (147 k-points) on 4 vCPUs (Intel Xeon).", "r²SCAN single point with band energies, 2 runs (7 atoms, 32 k-points): 12 s (bands at 49 k-points) and 12 s (bands at 14 k-points) on 4 vCPUs (Intel Xeon).", "HSE06 single point with band energies (7 atoms, 25 k-points, bands at 5 k-points): 11 s on 16 vCPUs (Intel Xeon).", "r²SCAN+SOC single point with band energies (7 atoms, 32 k-points, with a search for the band edges over many further k-points): 9 s on 16 vCPUs (AMD EPYC).", "r²SCAN+SOC single point with independent-particle optics (7 atoms, 147 k-points, 9,408-point k-mesh for the optics, 182 bands): 9.8 min on 16 vCPUs (AMD EPYC).", "r²SCAN single point with independent-particle optics (7 atoms, 147 k-points, 9,408-point k-mesh for the optics, 91 bands): 75 s on 16 vCPUs (Intel Xeon).", "r²SCAN single point with independent-particle optics (7 atoms, 75 k-points, 91 bands, k·p interpolation between the k-points): 28 s on 4 vCPUs (Intel Xeon).", "Together these used 3.1 vCPU-hours."]}}